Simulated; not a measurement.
{"formula": "SrTcN3", "space_group": "C2/c", "property": "orbital make-up of the electronic states", "method": {"name": "r²SCAN, with Löwdin's projections of the states", "program": "our DFT code", "known_error": "In our tests on 61 crystals, our DFT code and VASP agreed within 0.05 eV on a centre and 1 point on a share nine times in ten, but another choice of orbitals often changes a share by 10 to 60% of itself, and typically moves a centre by 0.1 eV, or by 0.3 for an early metal's d and 0.7 for a metal's p."}, "notes": ["Our DFT code projects the states on free atoms' orbitals, made orthogonal by Löwdin's method, and our own script averages over energy, so counts and shares are approximate.", "A shell's centre is the mean energy of the middle 80% of its filled states, over all its element's atoms, and its marks are the means around their 10% and 90% points. Its count includes its share of the bonds, so a formally empty shell has one too.", "What a shell has below the lowest energy that is counted, as in the 2s bands of N, O and F, is left out, so its count can be short.", "Energies are from the valence-band top, and states are counted down to −12 eV. A shell may have gaps between its marks, so its centre is a mean and needn't be a level. Weight in a distant band can pull a mark far out, and the centre too.", "The shares of the highest filled and the lowest empty state are means over any states that are degenerate with them. Those within 0.3 eV can differ, since a flatter band nearby can outweigh that state.", "The rest of the states lies in shells that aren't named, such as most elements' outer s, or in no orbital, as between the atoms. Most metals' empty p shells aren't projected on, so their neighbours' counts and shares take in part of that weight.", "The empty d shell of Sr is projected on for the shares, and not for the counts.", "The d shell of Sr is wide enough to take in part of the neighbours' states, so its weight in the filled states can be too high.", "The remaining notes are on the crystal's structure and ground state.", "The gap in r²SCAN is typically 20 to 30% too narrow, by our tests."], "structure": {"cell": {"a": 10.83, "b": 10.435, "c": 6.08, "beta": 105.27}, "sites": [["Sr", "4e", 0, 0.0927, 0.25], ["Sr", "4e", 0, 0.6723, 0.25], ["Tc", "8f", 0.2115, 0.4124, 0.257], ["N", "8f", 0.1235, 0.1099, 0.6671], ["N", "8f", 0.1378, 0.2703, 0.1662], ["N", "8f", 0.1542, 0.4759, 0.5067]], "relaxed_in": "r²SCAN", "starting_structure": "a calculated one from the Materials Project"}, "values": {"filled_shells": {"Tc 4d": {"electrons_per_atom": 4.6, "centre_eV": -4.07, "lower_mark_eV": -5.1, "upper_mark_eV": -2.7}, "N 2p": {"electrons_per_atom": 4.1, "centre_eV": -2.14, "lower_mark_eV": -4.7, "upper_mark_eV": -0.3}}, "shares_within_0.3_eV_of_the_valence_band_top_percent": {"N 2p": 92, "Sr 4d": 4, "Tc 4d": 1, "the rest": 3}, "shares_within_0.3_eV_of_the_conduction_band_bottom_percent": {"N 2p": 45, "Tc 4d": 44, "Sr 4d": 6, "the rest": 5}, "shares_of_the_highest_filled_state_percent": {"N 2p": 94, "Sr 4d": 3, "the rest": 3}, "shares_of_the_lowest_empty_state_percent": {"Tc 4d": 46, "N 2p": 43, "Sr 4d": 5, "the rest": 6}}, "ground_state": {"method": "r²SCAN", "program": "our DFT code", "energy_above_hull_meV_per_atom": 84, "magnetic_order": "none"}, "run_times": {"this_property": ["Our DFT code, r²SCAN single point with density of states, 2 runs (20 atoms, 80 k-points, 640-point k-mesh for the density of states): 38 to 74 s each on 16 vCPUs.", "Of these, the runs added for the analysis of the shells (methods run: r²SCAN) used 10 vCPU-minutes.", "Of these, the runs added for the analysis of the band edges (methods run: r²SCAN) used 20 vCPU-minutes.", "A calculation may also rest on runs that weren't added for it."]}}